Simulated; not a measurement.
{"formula": "ZnTiO3", "space_group": "R-3", "property": "point defect", "of": {"defect": "O vacancy"}, "method": {"name": "HSE06 supercell at one k-point, with the atoms relaxed from where r²SCAN left them after a search in PBEsol, and corrected for its size, with r²SCAN's changes of energy in a larger supercell of 190 atoms", "program": "VASP 6.6.1, with our DFT code for the band gap and the permittivities, and pydefect 0.10.1 for the correction", "known_error": "Seven anion vacancies' levels were 0.5 eV from measured ones on average; those tests had no larger supercell and no relaxation in the hybrid."}, "notes": ["Charges from +2 to −2 were calculated, in a supercell of 80 atoms whose images lie 10.1 Å apart. There, at one mean-value k-point, away from Γ, VASP relaxed ten defect structures with PBEsol, and then, with r²SCAN, the best at each charge that the defect held. A relaxation stops, often at its first step in the second functional, once it is predicted to gain under 4 meV more in the first or 8 meV in the second, and that gain is counted. One that runs out of steps may have up to 50 meV left. The size correction (after Kumagai and Oba) uses a static permittivity of 20 to 26 by axis.", "The remaining notes are on the crystal's structure and ground state.", "In a wide-gap oxide of Ti, V, Nb, Ta, Mo or W, the gap in r²SCAN is typically 0 to 15% below the measured edge of absorption, by our tests."], "caution": "Some of these results are doubtful; see the notes after them.", "structure": {"cell": {"a": 5.071, "c": 13.874}, "sites": [["Zn", "6c", 0, 0, 0.1395], ["Ti", "6c", 0, 0, 0.3542], ["O", "18f", 0.0163, 0.3702, 0.9209]], "relaxed_in": "r²SCAN", "starting_structure": "a calculated one from the Materials Project"}, "values": {"host_band_gap_eV": 4.88, "stable_charges": [2, 0, -1], "transition_levels": [{"charges": "+2/0", "above_valence_band_eV": 3.48, "below_conduction_band_eV": 1.4}, {"charges": "0/-1", "above_valence_band_eV": 4.02, "below_conduction_band_eV": 0.86}]}, "ground_state": {"method": "r²SCAN", "program": "our DFT code", "energy_above_hull_meV_per_atom": 9, "magnetic_order": "none"}, "notes_on_the_results": {"notes": ["VASP then relaxed the perfect cell and four of the defect's structures in HSE06, on the same lattice. The perfect cell's atoms moved by up to 0.02 Å, which gained 0.14 eV, and the defect's structures were given the same moves beforehand. The valence-band top is the perfect cell's highest level, moved by r²SCAN's step from its k-point to the true top. The gap of 4.88 eV is HSE06's by our DFT code on r²SCAN's structure, plus the 0.11 eV by which relaxing widened it at the cell's k-point.", "With r²SCAN, VASP also relaxed the states that are stable or nearly so in a larger supercell, of 190 atoms whose images lie 13.6 Å apart, and corrected them likewise. That changed their energies by +0.06 eV at +2, 0.00 eV at +1, +0.01 eV at 0 and +0.02 eV at −1. HSE06 wasn't run in that cell, and its energies at those charges are given the same changes.", "As the Fermi level rises through the gap, the defect's charge goes from +2 to 0, then −1. (+2/0) lies 3.48 eV above the valence-band top and 1.40 eV below the conduction-band bottom. It takes more than one electron at once (negative U), and there the charge +1 lies 0.12 eV higher. (0/−1) lies 4.02 eV above the valence-band top and 0.86 eV below the conduction-band bottom.", "Counting from the valence-band top, the study from r²SCAN's energies, in HSE06's gap of 4.77 eV on r²SCAN's structure, has (+2/0) at 3.33 eV; (0/−1) at 4.58 eV.", "At a charge of +2, its 2 nearest Ti (at first 1.86 to 2.08 Å away) move by 0.2 to 0.4 Å outwards, and its 2 nearest Zn (at first 2.03 to 2.24 Å away) move about 0.25 Å outwards. At a charge of 0, its 2 nearest Ti (at first 1.86 to 2.08 Å away) move about 0.1 Å outwards, and its 2 nearest Zn (at first 2.03 to 2.24 Å away) move by up to 0.6 Å inwards. At a charge of −1, with one unpaired electron and 86% of the atoms' spin on one Ti, its 2 nearest Ti (at first 1.86 to 2.08 Å away) move about 0.05 Å outwards, and its 2 nearest Zn (at first 2.03 to 2.24 Å away) move by 0.1 to 0.6 Å inwards.", "The defect's own relaxation in HSE06 gained 0.01 eV at +2, 0.02 eV at +1, 0.01 eV at 0 and 0.11 eV at −1.", "The following capture's numbers are only for information, and aren't settled, since one of its two states isn't counted as stable. At a charge of 0 the defect can capture a hole from the valence-band top, which frees 3.35 eV. The atoms then move, by 6.3 amu^½ Å in mass-weighted distance, and give 1.30 eV to phonons, so the emission peaks at 2.05 eV. Of that relaxation, 0.33 eV is the correction for the cell's size, mostly for the ions' polarisation beyond it. The motion and its forces are only those within the cell. By the forces that set off that motion, the phonons' mean energy is 45 meV, and so the Huang–Rhys factor is 29. That makes the band 0.57 eV wide at half its height in the cold, and 0.68 eV at 300 K. The two states' parabolas cross 0.81 eV up, which is the classical barrier to capture without light. Any error in HSE06's gap passes into these energies. This capture is at the level (+1/0), 3.35 eV above the valence-band top and 1.52 eV below the conduction-band bottom. That isn't among the levels above, since the state at a charge of +1 misses being stable by 0.12 eV where it comes nearest. In that state, with one unpaired electron and 56% of the atoms' spin on two Ti, its 2 nearest Ti (at first 1.86 to 2.08 Å away) move about 0.15 Å outwards, and its 2 nearest Zn (at first 2.03 to 2.24 Å away) move about 0.1 Å outwards.", "In the study in r²SCAN, the last electron at a charge of −1 is bound hardly more deeply, if at all, than one that traps itself in the perfect crystal, which gains 0.50 eV with its self-interaction avoided. So it may belong or pass to the host, and that charge may not be stable. In such a compound of Ti, HSE06's gap may be too wide as well as too narrow, and the levels' depths err with it.", "The remaining notes are on the crystal's structure and ground state.", "Only estimates put some other structures of this formula higher, so one may still be lower. They rest partly on a stored DFT result in our DFT code's r²SCAN, and partly on structures that a learned potential relaxed, and DFT didn't."]}, "run_times": {"this_property": ["Our DFT code, r²SCAN single point (10 atoms, 98 k-points): 4 s on 4 vCPUs (AMD EPYC 9R14).", "Our DFT code, HSE06 single point with band energies (10 atoms, 4×4×4 k-mesh, bands at 4 k-points): 33 s on 16 vCPUs (AMD EPYC).", "Our DFT code, r²SCAN single point with band energies (10 atoms, 6×6×6 k-mesh, bands at 4 k-points): 7 s on 4 vCPUs (AMD EPYC).", "Our DFT code, r²SCAN DFPT Γ-point phonons, permittivity and Born charges with their ground state (10 atoms, 98 k-points, further k-points of its own for the field's response): 13 s on 16 vCPUs (AMD EPYC).", "pydefect, finite-size charge corrections, 19 runs: 2 to 3 s each on 4 vCPUs (AMD EPYC), summing to 53 s.", "Its runs, timed or not, include those on the perfect crystal, and the semilocal search for the defect's structures."]}}